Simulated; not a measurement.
{"formula": "K3Cu3Th2S7", "space_group": "Cmcm", "property": "relaxed structure and ground state", "method": {"name": "MS2", "program": "VASP 6.6.1", "in_general": "The crystal is relaxed with density functional theory in VASP, a plane-wave PAW code, using MS2, a meta-GGA functional, with spin. DFT starts from a learned potential's guess (PET-MAD or PET-OMat) where that lies near the starting structure, and from the starting structure too where the guess goes far. A few collinear magnetic orders are tried wherever a moment survives, and the relaxation keeps the starting symmetry unless such an order lowers it. All this is at 0 K, for perfectly ordered crystals, without zero-point energy, spin–orbit coupling, a Hubbard U or long-range dispersion forces. VASP gives the energies, forces and stresses, and our own optimiser moves the atoms and the cell, with the stress corrected for the finite cutoff. In our tests, runs on one structure settled in states up to 0.17 eV per atom apart, and volumes were up to 8% too small.", "caveats": ["Its structure was published in Pbcn, which lies within 0.1 Å of Cmcm, the group used here."]}, "notes": ["Thorium has no stable isotope, so this crystal is radioactive."], "structure": {"cell": {"a": 4.023, "b": 14.263, "c": 24.411}, "sites": [["K", "4c", 0, 0.0668, 0.25], ["K", "8f", 0, 0.4539, 0.5626], ["Cu", "4c", 0, 0.3374, 0.25], ["Cu", "8f", 0, 0.2634, 0.0369], ["Th", "8f", 0, 0.1914, 0.6416], ["S", "4c", 0, 0.746, 0.25], ["S", "8f", 0, 0.1414, 0.5315], ["S", "8f", 0, 0.1814, 0.12], ["S", "8f", 0, 0.4329, 0.1728]], "relaxed_in": "MS2", "starting_structure": "a calculated one from the Materials Project", "before_relaxation": {"space_group": "Cmcm", "cell": {"a": 4.068, "b": 14.262, "c": 24.76}, "sites": [["K", "4c", 0, 0.0692, 0.25], ["K", "8f", 0, 0.4539, 0.5622], ["Cu", "4c", 0, 0.3406, 0.25], ["Cu", "8f", 0, 0.2633, 0.0376], ["Th", "8f", 0, 0.1908, 0.6419], ["S", "4c", 0, 0.7488, 0.25], ["S", "8f", 0, 0.1426, 0.5326], ["S", "8f", 0, 0.1825, 0.12], ["S", "8f", 0, 0.4334, 0.1726]]}}, "values": {"volume_Å3_per_atom": 23.34, "density_g_per_cm3": 4.73, "formation_energy_eV_per_atom": -1.371, "band_gap_eV": 1.48, "least_direct_gap_eV": 1.48, "magnetic_order": "none"}, "measured": ["Measured at an unlisted temperature, in space group Pbcn: a = 4.051 Å, b = 14.023 Å and c = 24.633 Å (Selby et al., Inorganic Chemistry, 2005; COD 4309517). The relaxed volume is 0.1% larger. The relaxed crystal is more symmetric than the measured one: its cell's shape differs by strains of up to 1.7%, and its atoms are displaced by up to 0.06 Å. The measured crystal has twice as many atoms in its primitive cell."], "notes_on_the_results": {"notes": ["Relaxed K₃Cu₃Th₂S₇: space group Cmcm, 30 atoms in the primitive cell, 23.34 Å³ per atom, 4.73 g/cm³", "Neighbours: K1 has 8 S (2 at 3.25, 4 at 3.35 and 2 at 3.57 Å). K2 has 7 S at 3.12 to 3.43 Å and 1 K at 3.33 Å. Cu1 has 4 S (2 at 2.32 and 2 at 2.40 Å) and 4 Th at 3.35 Å [CuS₄ tetrahedron]. Cu2 has 4 S (1 at 2.34, 1 at 2.41 and 2 at 2.43 Å), 2 Cu at 2.73 Å and 2 Th at 3.31 Å [CuS₄ tetrahedron, angles 104 to 112°]. Th has 6 S (2 at 2.76, 1 at 2.78 and 3 at 2.79 Å) and 4 Cu (2 at 3.31 and 2 at 3.35 Å) [ThS₆ octahedron, angles 87 to 96°]. S1 has 2 Cu at 2.40 Å (114° apart), 2 Th at 2.79 Å and 2 K at 3.25 Å. S2 has 3 Cu (1 at 2.41 and 2 at 2.43 Å), 1 Th at 2.78 Å and 4 K (2 at 3.34 and 2 at 3.43 Å). S3 has 1 Cu at 2.34 Å, 2 Th at 2.76 Å and 3 K (2 at 3.12 and 1 at 3.57 Å). S4 has 1 Cu at 2.32 Å, 2 Th at 2.79 Å and 3 K (1 at 3.14 and 2 at 3.35 Å). The shortest K–Cu distance is 3.64 Å.", "Formation energy: −1.371 eV per atom, from bcc K (space group Im-3m), fcc Cu (space group Fm-3m), fcc Th (space group Fm-3m) and orthorhombic S₈ (space group Fddd).", "Magnetism: no moments survive from a start with parallel spins.", "Band gap (MS2): 1.48 eV, direct, at the zone-boundary point k = (0, 1, 0). Here k is in the reciprocal axes of the conventional cell."]}, "run_times": {"this_calculation": ["The learned potential PET-MAD, first guess at the structure, which DFT may not use (30 atoms): 20 s on 4 vCPUs (AMD EPYC).", "VASP, MS2 single point, 2 runs (30 atoms): 17 min (12 k-points, spin-polarised, light settings) and 25 min (40 k-points) on 16 vCPUs.", "The learned potential PET-OMat, finite-difference Hessian to precondition DFT's relaxation (30 atoms): 11 s on 4 vCPUs (Intel Xeon).", "VASP, MS2 relaxation (30 atoms, 12 k-points, 4 steps): 44 min on 16 vCPUs (AMD EPYC).", "VASP, MS2 single point with band energies (30 atoms, 20 k-points, bands at 59 k-points): 88 min on 16 vCPUs (Intel Xeon).", "Together these used 46 vCPU-hours."]}}